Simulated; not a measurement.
{"formula": "Au4BiSb3", "space_group": "Pm-3m", "property": "Mössbauer parameters", "of": {"nucleus": "197Au"}, "method": {"name": "r²SCAN", "program": "dft", "known_error": "Those of linear gold(I) were 11 to 38% too small, and those of square-planar gold(III) up to 1.9 mm/s off, most of all where the measured one is near zero."}, "notes": ["Spin–orbit coupling is left out, which can move the gradients at and beside Au, Bi and Sb. In our tests it moved some heavy elements' by next to nothing, and Bi's in Bi₂Se₃ by over half.", "The line was fitted to shifts from −1.47 to +2.45 mm/s, so one outside that range may be further off."], "caution": "Some of these results are doubtful; see the notes after them.", "values": {"sites": {"Au1": {"isomer_shift_mm_per_s": null, "quadrupole_splitting_mm_per_s": 0}, "Au2": {"isomer_shift_mm_per_s": null, "quadrupole_splitting_mm_per_s": 0.36, "Vzz_1e21_V_per_m2": 3.37, "asymmetry": 0, "Vzz_axis": "along ⟨100⟩ (towards a neighbouring Bi)"}}}, "structure": {"cell": {"a": 5.75}, "sites": [["Au", "1a", 0, 0, 0], ["Au", "3c", 0, 0.5, 0.5], ["Bi", "1b", 0.5, 0.5, 0.5], ["Sb", "3d", 0.5, 0, 0]], "relaxed_in": "r²SCAN", "starting_structure": "a calculated one from the Alexandria database"}, "ground_state": {"method": "r²SCAN", "program": "dft", "energy_above_hull_meV_per_atom": 38, "magnetic_order": "none"}, "notes_on_the_results": {"notes": ["The parameters are for atoms at rest. Velocities are for the γ ray of 77.3 keV. The splitting has the sign of eQVzz, for the ground level's tabulated quadrupole moment Q of +547 mb (Stone, IAEA, INDC(NDS)-0833, 2021). A site's number counts its element's sites in the structure's order.", "At Au1 the isomer shift comes out as +3.46 mm/s.", "At Au2 the isomer shift comes out as +3.83 mm/s.", "At Au2, a coarser mesh of k-points changes the quadrupole splitting by 0.02 mm/s.", "By Löwdin's projections in the DFT code, Au1's d orbitals hold 9.62 electrons; Au2's d orbitals hold 9.63 electrons, and dxy + dx²−y² − (dxz + dyz)/2 − dz² is 0.00, with z along the axis of Vzz. These counts move charge from anions to cations, so they compare only between sites with like neighbours, and to about 0.03 electron. A positive imbalance makes Vzz more positive, but uneven p orbitals, which aren't counted, often outweigh it.", "The isomer shift is against a source in Pt, from the density at the nucleus by a straight line that is fitted to the measured shifts of 12 sites. It misses those by nearly a fifth of their range, so the shift isn't given as a value."]}, "run_times": {"this_property": ["r²SCAN single point with electric field gradients (8 atoms, 2,000 k-points): 53 s on 4 vCPUs (Intel Xeon).", "r²SCAN single point with electric field gradients on a coarser k-mesh as a check (8 atoms, 11×11×11 k-mesh): 17 s on 4 vCPUs (Intel Xeon).", "r²SCAN single point (8 atoms, 500 k-points): 7 s on 4 vCPUs (AMD EPYC).", "Together these used 5.1 vCPU-minutes."]}}